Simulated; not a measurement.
{"formula": "BaV2TeO8", "space_group": "P2_1/c", "property": "relaxed structure and formation energy", "method": {"name": "r²SCAN", "program": "dft", "known_error": "On oxides and halides in our tests, it missed measured formation enthalpies by 0.07 eV per atom and volumes by 1% on average. Its competing phases and elements may have used any of our builds. Put on one zero, their energies agreed within 0.13 meV per atom in nine of ten, but about one magnetic run in fifty ended in another state."}, "notes": ["The values with spin–orbit coupling rest on a further run, with no atom moved. All the others leave it out.", "The hull is built from a list of measured and predicted phases of these elements, in the same method. Most of those were relaxed by a learned potential and then loosely by DFT, which in a few left the potential's cell as it was.", "In our tests the cohesive energies of 22 transition metals missed by 0.4 eV per atom on average, and a compound carries its elements' errors in proportion.", "A label such as V1 counts that element's sites, in the structure's order.", "The formation energy is relative to bcc Ba, bcc V, trigonal Te and O₂ molecules.", "Our list of phases has no other structure of this formula, so none was compared.", "In our tests on thirteen oxides of pentavalent V, the gap in r²SCAN was from 13% narrower than the measured one to 30% wider, and more often wider."], "values": {"formation_energy_eV_per_atom": -2.402, "energy_above_hull_meV_per_atom": 3, "cohesive_energy_eV_per_atom": 5.43, "band_gap_eV": 2.85, "gap_is_direct": false, "least_direct_gap_eV": 2.91, "density_g_per_cm3": 4.55, "volume_Å3_per_atom": 15.06, "magnetic_order": "none", "formation_energy_with_spin_orbit_eV_per_atom": -2.397, "band_gap_with_spin_orbit_eV": 2.84, "least_direct_gap_with_spin_orbit_eV": 2.9, "dimensions_of_bonding": 3, "is_polar": false, "nearest_neighbours_Å": {"V–O": 1.64, "Te–O": 1.91, "Ba–O": 2.75}, "neighbours": {"Ba": "9 O at 2.75 to 3.15 Å [1 more O at 3.60 Å]", "V1": "4 O (2 at 1.65, 1 at 1.78 and 1 at 1.81 Å) [VO₄ tetrahedron]", "V2": "5 O (2 at 1.64 to 1.67 and 3 at 1.88 to 1.97 Å, the nearest two 106° apart) [distorted VO₅ square pyramid]", "Te": "5 O (4 at 1.91 to 2.16 and 1 at 2.48 Å)", "O1": "1 V at 1.65 Å and 1 Ba at 2.76 Å", "O2 and O3": "1 V at 1.78 to 1.81 Å, 1 Te at 1.98 to 2.00 Å (V–O–Te 119 to 128°) and 1 Ba at 2.97 to 3.15 Å", "O4 and O8": "1 V at 1.64 to 1.65 Å and 2 Ba at 2.83 to 3.05 Å", "O5": "1 Te at 1.91 Å, 1 V at 1.93 Å (Te–O–V 112°) and 1 Ba at 2.75 Å", "O6": "1 V at 1.67 Å, 1 Te at 2.48 Å (V–O–Te 140°) and 1 Ba at 2.82 Å", "O7": "2 V at 1.88 and 1.97 Å and 1 Te at 2.16 Å"}, "shortest_distances_of_other_pairs_Å": {"V–V": 3.05, "Ba–V": 3.49}, "lowest_mixture_of_other_formulas": [{"formula": "Ba2V4Te3O18", "space_group": "C2/c", "share_of_atoms": 0.75, "formation_energy_eV_per_atom": -2.259}, {"formula": "BaV2O6", "space_group": "C222", "share_of_atoms": 0.25, "formation_energy_eV_per_atom": -2.843, "structure_is_from": "the Materials Project"}], "energy_above_that_mixture_meV_per_atom": 3}, "measured": ["Measured at an unlisted temperature: a = 9.638 Å, b = 5.667 Å, c = 14.304 Å and β = 112.31° (Hou et al., Acta Crystallographica C, 2005; COD 2014795). The relaxed volume is the same. In the measured cell, the relaxed fractional coordinates put every atom within 0.10 Å of its measured place.", "Measured: volume 15.06 Å³/atom (293 K, diffraction)."], "structure": {"cell": {"a": 9.675, "b": 5.625, "c": 14.302, "beta": 111.8}, "sites": [["Ba", "4e", 0.2533, 0.1867, 0.161], ["V", "4e", 0.0185, 0.1508, 0.3649], ["V", "4e", 0.494, 0.1595, 0.4124], ["Te", "4e", 0.2161, 0.6666, 0.4079], ["O", "4e", 0.0674, 0.1277, 0.2662], ["O", "4e", 0.0749, 0.6202, 0.937], ["O", "4e", 0.1043, 0.0994, 0.941], ["O", "4e", 0.1638, 0.6712, 0.1733], ["O", "4e", 0.3457, 0.6126, 0.5439], ["O", "4e", 0.3626, 0.1372, 0.8595], ["O", "4e", 0.3737, 0.543, 0.9543], ["O", "4e", 0.487, -0.0103, 0.6807]], "relaxed_in": "r²SCAN", "before_relaxation": {"source": "a measured one from the Crystallography Open Database", "space_group": "P2_1/c", "cell": {"a": 9.638, "b": 5.667, "c": 14.304, "beta": 112.31}, "sites": [["Ba", "4e", 0.2488, 0.1849, 0.1555], ["V", "4e", 0.0162, 0.1602, 0.3646], ["V", "4e", 0.4923, 0.1545, 0.4102], ["Te", "4e", 0.2142, 0.6788, 0.4112], ["O", "4e", 0.0672, 0.1391, 0.267], ["O", "4e", 0.0727, 0.6136, 0.9375], ["O", "4e", 0.0981, 0.0879, 0.9404], ["O", "4e", 0.1683, 0.6793, 0.177], ["O", "4e", 0.3442, 0.6153, 0.5458], ["O", "4e", 0.3645, 0.143, 0.8541], ["O", "4e", 0.3694, 0.5369, 0.9557], ["O", "4e", 0.4899, 0.0005, 0.6818]]}}, "notes_on_the_results": {"notes": ["DFT reaches this structure both by itself and after a learned potential has taken the relaxation's first steps. No distortion of lower symmetry was looked for, except any that an order of spins or orbitals brings, so the crystal may be unstable against one.", "Through its 9 O, Ba shares edges with 2 V and 1 Te, and corners with 4 Ba, 5 V and 2 Te. Through its 4 O, V1 shares an edge with 1 Ba, and corners with 3 Ba and 2 Te. Through its 5 O, V2 shares edges with 1 Ba, 1 V and 1 Te, and corners with 2 Ba and 2 Te. Through its 5 O, Te shares edges with 1 Ba and 1 V, and corners with 2 Ba and 4 V.", "The relaxed crystal is itself among the listed phases, one from the Materials Project, and the Materials Project or the COD lists a sample in its space group.", "No moments survive from a start with parallel spins.", "The band gap is indirect, from Γ to a point near k = (0.4, 0.29, 0.12). The least direct gap lies at Γ. Here k is in the reciprocal axes of the conventional cell."]}, "run_times": {"relaxation_and_ground_state": ["The learned potential PET-OMat, first guess at the structure, which DFT may not use (48 atoms): 16 s on 4 vCPUs (AMD EPYC).", "r²SCAN single point, 3 runs (48 atoms): from 18 s to 45 s (both of those: 12 k-points, spin-polarised) on 16 vCPUs, summing to 89 s.", "r²SCAN single point (48 atoms, 12 k-points): 17 s on 4 vCPUs (AMD EPYC).", "r²SCAN relaxation (48 atoms, 12 k-points, 10 steps): 6 s on one H100 GPU.", "r²SCAN relaxation (48 atoms, 12 k-points, 9 steps): 22 s on 16 vCPUs (AMD EPYC).", "r²SCAN single point with band energies (48 atoms, 12 k-points, bands at 43 k-points): 26 s on 16 vCPUs (Intel Xeon).", "r²SCAN single point with band energies (48 atoms, 12 k-points, bands at 20 k-points): 3 s on one H100 GPU.", "r²SCAN+SOC single point with band energies (48 atoms, 12 k-points, bands at 13 k-points): 47 s on 16 vCPUs (AMD EPYC).", "Together these used 51 vCPU-minutes and 9 s of an H100."]}}